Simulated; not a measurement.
{"formula": "Li2Ca3NpO6", "space_group": "C2/m", "property": "relaxed structure and formation energy", "method": {"name": "r²SCAN", "program": "dft", "known_error": "On compounds of Pa to Cm in our tests, with or without rVV10, it missed over 50 measured formation enthalpies by 0.07 to 0.08 eV per atom and 147 volumes by 2.2% on average."}, "notes": ["A learned potential took the relaxation's first steps, and DFT finished it. No distortion of lower symmetry was looked for, except any that an order of spins or orbitals brings, so the crystal may be unstable against one.", "The values with spin–orbit coupling rest on a further run, with no atom moved and the spins started along c. All the others leave it out. With Pa to Cm we haven't tested the coupling's effect on the formation energy against measurement, and it can differ much between functionals and between programs.", "The hull is built from a list of measured and predicted phases of these elements, in the same method. Most of those were relaxed by a learned potential and then loosely by DFT, which in a few left the potential's cell as it was.", "In our tests the cohesive energies of Th to Cm missed by up to 1 eV per atom.", "A label such as Ca1 counts that element's sites, in the structure's order.", "The formation energy is relative to bcc Li, fcc Ca, α-Np and O₂ molecules.", "Our list of phases has no other structure of this formula, so none was compared.", "A partly filled 5f shell has several states in r²SCAN, and a calculation can end in one that is up to 0.1 eV per atom above the lowest, with another gap and another ranking of the magnetic orders.", "The moments on neptunium are the spins alone, without the orbital moment, which opposes the spin and is usually as large or larger. The real moments on neptunium, and their order, may be quite different, or they may vanish.", "Neptunium has no stable isotope, so this crystal is radioactive.", "Its gap is called direct or indirect in the zone of the magnetic cell, which is twice as large as the crystal's primitive cell and folds its bands. r²SCAN puts the filled 5f levels of neptunium too high and the empty ones too low, so the real gap may be much wider than r²SCAN's, as it was by 1.5 to 2 eV in our tests of three dioxides.", "r²SCAN can choose the wrong magnetic order, or give one to a crystal that really has none."], "structure": {"cell": {"a": 5.725, "b": 9.968, "c": 5.73, "beta": 108.71}, "sites": [["Li", "4g", 0, 0.1646, 0], ["Ca", "2c", 0, 0, 0.5], ["Ca", "4h", 0, 0.3246, 0.5], ["Np", "2b", 0, 0.5, 0], ["O", "4i", 0.2663, 0, 0.2476], ["O", "8j", 0.2439, 0.3409, 0.2457]], "relaxed_in": "r²SCAN", "before_relaxation": {"source": "a calculated one from the Alexandria database", "space_group": "C2/m", "cell": {"a": 5.764, "b": 10.05, "c": 5.75, "beta": 108.78}, "sites": [["Li", "4g", 0, 0.1651, 0], ["Ca", "2c", 0, 0, 0.5], ["Ca", "4h", 0, 0.3247, 0.5], ["Np", "2b", 0, 0.5, 0], ["O", "4i", 0.268, 0, 0.243], ["O", "8j", 0.243, 0.3416, 0.2448]]}}, "values": {"formation_energy_eV_per_atom": -2.96, "energy_above_hull_meV_per_atom": 67, "cohesive_energy_eV_per_atom": 5.53, "band_gap_eV": 1.65, "gap_is_direct": false, "least_direct_gap_eV": 1.68, "density_g_per_cm3": 5.01, "volume_Å3_per_atom": 12.91, "magnetic_order": "antiferromagnetic", "kind_of_order_is_decided_in_this_method": true, "net_moment_μB_per_formula_unit": 0.0, "formation_energy_with_spin_orbit_eV_per_atom": -2.962, "band_gap_with_spin_orbit_eV": 1.58, "dimensions_of_bonding": 3, "is_polar": false, "nearest_neighbours_Å": {"Np–O": 2.24, "Ca–O": 2.33, "Li–O": 2.34}, "neighbours": {"Li": "6 O (2 at 2.34, 2 at 2.37 and 2 at 2.40 Å) [LiO₆ octahedron, angles 86 to 93°]", "Ca1": "6 O (4 at 2.33 and 2 at 2.42 Å) [CaO₆ octahedron, angles 86 to 94°]", "Ca2": "6 O (2 at 2.33, 2 at 2.37 and 2 at 2.39 Å) [CaO₆ octahedron, angles 84 to 93°]", "Np": "6 O (2 at 2.24 and 4 at 2.28 Å) [NpO₆ octahedron]", "O1": "1 Np at 2.24 Å, 2 Li at 2.37 Å and 3 Ca (2 at 2.39 and 1 at 2.42 Å)", "O2": "1 Np at 2.28 Å, 3 Ca (2 at 2.33 and 1 at 2.37 Å) and 2 Li at 2.34 and 2.40 Å"}, "shortest_distances_of_other_pairs_Å": {"Ca–Ca": 3.23, "Li–Ca": 3.28, "Li–Li": 3.28, "Li–Np": 3.3, "Ca–Np": 3.34}, "lowest_mixture_of_other_formulas": [{"formula": "CaO", "space_group": "Fm-3m", "share_of_atoms": 0.5, "formation_energy_eV_per_atom": -3.219, "structure_is_from": "the Materials Project"}, {"formula": "Li2O", "space_group": "Fm-3m", "share_of_atoms": 0.25, "formation_energy_eV_per_atom": -1.982, "structure_is_from": "the Materials Project"}, {"formula": "NpO2", "space_group": "Fm-3m", "share_of_atoms": 0.25, "formation_energy_eV_per_atom": -3.689, "structure_is_from": "the Materials Project"}], "energy_above_that_mixture_meV_per_atom": 67}, "notes_on_the_results": {"notes": ["The lowest orders that were compared lie within 1 meV per magnetic atom of each other, so in this method the crystal would order only below about 10 K, if at all, unless other pairs of spins couple more strongly.", "Through its 6 O, Li shares edges with 3 Li, 6 Ca and 3 Np, and corners with 6 Ca. Through its 6 O, each Ca shares edges with 4 Li, 6 Ca and 2 Np, and corners with 4 Li and 2 Np. Through its 6 O, Np shares edges with 6 Li and 6 Ca, and corners with 6 Ca."]}, "run_times": {"relaxation_and_ground_state": ["The learned potential PET-OMat, first guess at the structure, which DFT may not use (12 atoms): 11 s on 4 vCPUs (AMD EPYC).", "r²SCAN single point, 9 runs: from 7 s (12 atoms, 36 k-points, light settings) to 45 s (24 atoms, 20 k-points, spin-polarised, light settings) on 4 vCPUs, summing to 3.7 min.", "r²SCAN single point, 4 runs (spin-polarised): from 12 s (24 atoms, 24 k-points, light settings) to 35 s (12 atoms, 294 k-points) on 16 vCPUs, summing to 1.8 min.", "r²SCAN relaxation (12 atoms, 4×4×4 k-mesh, spin-polarised, 8 steps): 38 s on 16 vCPUs (Intel Xeon).", "r²SCAN single point with band energies, 3 runs (24 atoms, spin-polarised): from 29 s (24 k-points, bands at 9 k-points) to 76 s (147 k-points, bands at 55 k-points) on 16 vCPUs (Intel Xeon), summing to 2.6 min.", "r²SCAN+SOC single point with band energies (24 atoms, 24 k-points, bands at 9 k-points): 1.9 min on 16 vCPUs (Intel Xeon).", "Together these used 2.1 vCPU-hours."]}}